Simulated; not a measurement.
{"formula": "CsCoHP3O10", "space_group": "C2", "property": "relaxed structure and formation energy", "method": {"name": "r²SCAN+U (U = 2.3 eV on Co)", "program": "dft", "known_error": "On oxides and halides with a U in our tests, it missed measured formation enthalpies by 0.03 eV per atom and volumes by 1% on average. Its competing phases and elements may have used any of our builds. Put on one zero, their energies agreed within 0.13 meV per atom in nine of ten, but about one magnetic run in fifty ended in another state."}, "notes": ["A learned potential took the relaxation's first steps, and DFT finished it. No distortion of lower symmetry was looked for, except any that an order of spins or orbitals brings, so the crystal may be unstable against one.", "The hull is built from a list of measured and predicted phases of these elements, in the same method. Most of those were relaxed by a learned potential and then loosely by DFT, which in a few left the potential's cell as it was.", "The energies of the metals with a U, and of O₂, F₂ and Cl₂, each have a shift that is fitted to measured formation enthalpies.", "A label such as P1 counts that element's sites, in the structure's order.", "The formation energy is relative to bcc Cs, Co's fitted energy, H₂ molecules, black P (measured enthalpies usually start from red P or else from white P, which lies higher) and O₂'s fitted energy.", "Our list of phases has no other structure of this formula, so none was compared.", "Its gap is called direct or indirect in the zone of the magnetic cell, which is twice as large as the crystal's primitive cell and folds its bands.", "In our tests on oxides, the gap in r²SCAN with a U missed measured ones by 0.5 eV on average, and was about as often too wide as too narrow.", "r²SCAN+U can choose the wrong magnetic order, or give one to a crystal that really has none."], "caution": "Some of these results are doubtful; see the notes after them.", "structure": {"cell": {"a": 9.096, "b": 8.813, "c": 6.302, "beta": 112.45}, "sites": [["Cs", "2a", 0, 0, 0], ["Co", "2b", 0, 0.6668, 0.5], ["H", "2b", 0, 0.2557, 0.5], ["P", "2a", 0, 0.5687, 0], ["P", "4c", 0.1802, 0.3848, 0.3948], ["O", "4c", 0.0587, 0.2586, 0.3591], ["O", "4c", 0.0553, 0.6589, 0.8435], ["O", "4c", 0.1419, 0.4582, 0.1419], ["O", "4c", 0.1503, 0.8328, 0.529], ["O", "4c", 0.1636, 0.5111, 0.5485]], "relaxed_in": "r²SCAN+U (U = 2.3 eV on Co)", "before_relaxation": {"source": "a calculated one from the Open Quantum Materials Database", "space_group": "C2", "cell": {"a": 9.005, "b": 8.645, "c": 6.315, "beta": 113.54}, "sites": [["Cs", "2a", 0, 0, 0], ["Co", "2b", 0, 0.6658, 0.5], ["H", "2b", 0, 0.2448, 0.5], ["P", "2a", 0, 0.5704, 0], ["P", "4c", 0.18, 0.3811, 0.4001], ["O", "4c", 0.056, 0.2508, 0.3562], ["O", "4c", 0.062, 0.6614, 0.8493], ["O", "4c", 0.1451, 0.4565, 0.1476], ["O", "4c", 0.1457, 0.8317, 0.5127], ["O", "4c", 0.1643, 0.5085, 0.5572]]}}, "values": {"formation_energy_eV_per_atom": -2.176, "energy_above_hull_meV_per_atom": 0, "band_gap_eV": 1.62, "gap_is_direct": false, "least_direct_gap_eV": 1.65, "density_g_per_cm3": 3.17, "volume_Å3_per_atom": 14.59, "magnetic_order": "antiferromagnetic", "kind_of_order_is_decided_in_this_method": false, "net_moment_μB_per_formula_unit": 0.0, "dimensions_of_bonding": 3, "is_polar": true, "nearest_neighbours_Å": {"H–O": 1.2, "P–O": 1.5, "Co–O": 1.96, "Cs–O": 3.11}, "neighbours": {"Cs": "10 O at 3.11 to 3.71 Å [4 more O at 3.99 to 4.03 Å]", "Co": "6 O (4 at 1.96 and 2 at 2.03 Å) [CoO₆ octahedron, angles 84 to 93°]", "H": "2 O at 1.20 Å (178° apart)", "P1 and P2": "4 O at 1.50 to 1.63 Å", "O1": "1 H at 1.20 Å, 1 P at 1.52 Å and 1 Cs at 3.11 Å", "O2, O4 and O5": "1 P at 1.50 to 1.52 Å, 1 Co at 1.96 to 2.03 Å (P–O–Co 132 to 148°) and 1 Cs at 3.26 to 3.42 Å", "O3": "2 P at 1.59 and 1.63 Å (128° apart) and 1 Cs at 3.71 Å"}, "shortest_distances_of_other_pairs_Å": {"Cs–P": 3.8}, "lowest_mixture_of_other_formulas": [{"formula": "Cs2CoP4O12", "space_group": "P2_1/c", "share_of_atoms": 0.594, "formation_energy_eV_per_atom": -2.407, "structure_is_from": "the Materials Project"}, {"formula": "CoH2P2O7", "space_group": "C2/c", "share_of_atoms": 0.375, "formation_energy_eV_per_atom": -1.972, "structure_is_by_analogy": true}, {"formula": "O2", "share_of_atoms": 0.031}], "energy_above_that_mixture_meV_per_atom": -7}, "notes_on_the_results": {"notes": ["Through its 6 O, Co shares corners with 6 P. Through its 4 O, P1 shares corners with 2 Co and 2 P (P–O–P 128°). Through its 4 O, P2 shares corners with 2 Co and 1 P (P–O–P 128°). That count leaves out Cs.", "Occupations of the d shells' natural orbitals, out of 1 for each spin, with U = 2.3 eV on Co: Co, majority 1.00 × 3, 0.99 × 2 and minority 1.00, 0.30, 0.25, 0.13, 0.12.", "The electrons with a U may settle in several states, and this is the lowest that a search found in this cell."]}, "run_times": {"relaxation_and_ground_state": ["The learned potential PET-OMat, first guess at the structure, which DFT may not use (16 atoms): 13 s on 4 vCPUs (Intel Xeon).", "r²SCAN+U single point, 11 runs: from 10 s (16 atoms, 36 k-points, light settings) to 28 s (16 atoms, 45 k-points, spin-polarised) on 4 vCPUs (Intel Xeon), summing to 3.7 min.", "r²SCAN+U single point, 8 runs: from 9 s (32 atoms, 18 k-points, spin-polarised, light settings) to 45 s (32 atoms, 84 k-points, spin-polarised) on 16 vCPUs, summing to 2.6 min.", "r²SCAN+U search for the lowest filling of the orbitals, 2 runs (spin-polarised, light settings): 35 s (32 atoms, 9 k-points) and 47 s (16 atoms, 12 k-points) on 4 vCPUs (Intel Xeon).", "r²SCAN+U relaxation, 2 runs (16 atoms, 45 k-points): 12 s (8 steps) and 21 s (spin-polarised, 7 steps) on 16 vCPUs (Intel Xeon).", "r²SCAN+U single point with band energies, 2 runs (32 atoms, 84 k-points, spin-polarised): 52 s (bands at 33 k-points) and 1.9 min (bands at 80 k-points) on 16 vCPUs (Intel Xeon).", "Together these used 1.9 vCPU-hours."]}}